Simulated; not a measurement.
{"formula": "CsBa2SnS4Cl", "space_group": "I4/mcm", "property": "Bader charges", "method": {"name": "r²SCAN+rVV10, with Bader's analysis of the density", "program": "our DFT code", "known_error": "In our tests on over 100 crystals, our DFT code's and VASP's mean charges of an element differed by 0.01 e in the median, and by about 0.3 e at most, in perchlorates, where our DFT code's match a calculation with all the electrons."}, "notes": ["A Bader charge is not an oxidation state: in a salt it's usually smaller, and in an alloy it also counts how the atoms share the space.", "Our own script averages the atoms' charges, and gives any maximum of the density on a bond between two like atoms of a non-metal or metalloid to those atoms.", "The values leave out spin–orbit coupling.", "The remaining notes are on the crystal's structure and ground state.", "The gap in r²SCAN+rVV10 is typically 20 to 30% too narrow, by our tests."], "structure": {"cell": {"a": 8.719, "c": 14.182}, "sites": [["Cs", "4a", 0, 0, 0.25], ["Ba", "8h", 0.1607, 0.6607, 0], ["Sn", "4b", 0, 0.5, 0.25], ["S", "16l", 0.1448, 0.6448, 0.3616], ["Cl", "4c", 0, 0, 0]], "relaxed_in": "r²SCAN+rVV10", "starting_structure": "a calculated one from the Open Quantum Materials Database"}, "values": {"mean_charges_e": {"Cs": 0.82, "Ba": 1.52, "Sn": 1.6, "S": -1.16, "Cl": -0.83}, "mean_basin_volumes_Å3": {"Cs": 35.6, "Ba": 26.2, "Sn": 18.2, "S": 33.1, "Cl": 30.8}}, "ground_state": {"method": "r²SCAN+rVV10", "program": "our DFT code", "energy_above_hull_meV_per_atom": 0, "magnetic_order": "none"}, "run_times": {"this_property": ["Our DFT code, r²SCAN+rVV10 single point with Bader charges (18 atoms, 75 k-points): 46 s on 4 vCPUs (AMD EPYC)."]}}